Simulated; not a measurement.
{"formula": "Pt7InGe2", "space_group": "I4/mmm", "property": "electric field gradients and quadrupole couplings", "method": {"name": "r²SCAN", "program": "dft", "known_error": "These runs use's own PAW data, which differ from the ground state's."}, "notes": ["The gradients are for atoms at rest. Vzz is the tensor's principal value of largest size. A coupling is the size of eQVzz/h, for the isotope's tabulated quadrupole moment Q (Stone, IAEA, INDC(NDS)-0833, 2021). A site's number counts its element's sites in the structure's order.", "Spin–orbit coupling is left out, which can move the gradients at and beside Pt and In. In our tests it moved some heavy elements' by next to nothing, and Bi's in Bi₂Se₃ by over half."], "caution": "Some of these results are doubtful; see the notes after them.", "values": {"sites": {"Pt1": {"Vzz_1e21_V_per_m2": -7.82, "asymmetry": 0.0, "Vzz_axis": "along c"}, "Pt2": {"Vzz_1e21_V_per_m2": 4.61, "asymmetry": 0.0, "Vzz_axis": "along c"}, "Pt3": {"Vzz_1e21_V_per_m2": -7.65, "asymmetry": 0.97, "Vzz_axis": "at right angles to c"}, "In": {"Vzz_1e21_V_per_m2": -0.31, "asymmetry": 0.0, "isotope": "115In", "quadrupole_coupling_size_MHz": 5.87, "highest_NQR_line_MHz": 0.979}, "Ge": {"Vzz_1e21_V_per_m2": 0.71, "asymmetry": 0.0, "isotope": "73Ge", "quadrupole_coupling_size_MHz": 3.38, "highest_NQR_line_MHz": 0.563}}}, "structure": {"cell": {"a": 4.041, "c": 20.078}, "sites": [["Pt", "2a", 0, 0, 0], ["Pt", "4d", 0, 0.5, 0.25], ["Pt", "8g", 0, 0.5, 0.1011], ["In", "2b", 0, 0, 0.5], ["Ge", "4e", 0, 0, 0.1739]], "relaxed_in": "r²SCAN", "starting_structure": "a calculated one from the Alexandria database"}, "ground_state": {"method": "r²SCAN", "program": "dft", "energy_above_hull_meV_per_atom": 4, "magnetic_order": "none"}, "notes_on_the_results": {"notes": ["By Löwdin's projections in the DFT code, Pt1's d orbitals hold 9.12 electrons, and dxy + dx²−y² − (dxz + dyz)/2 − dz² is +0.03, with z along the axis of Vzz; Pt2's d orbitals hold 9.02 electrons, and dxy + dx²−y² − (dxz + dyz)/2 − dz² is −0.01, with z along the axis of Vzz; Pt3's d orbitals hold 9.05 electrons, and dxy + dx²−y² − (dxz + dyz)/2 − dz² is +0.12, with z along the axis of Vzz. These counts move charge from anions to cations, so they compare only between sites with like neighbours, and to about 0.03 electron. A positive imbalance makes Vzz more positive, but uneven p orbitals, which aren't counted, often outweigh it.", "The gradient at Pt1, Pt2 and Pt3 is what is left of large parts that cancel.", "At In and Ge, a coarser mesh of k-points may change the gradient by up to a quarter, or by 0.04 × 10²¹ V/m² where it is small.", "We haven't compared a gradient at Pt1, Pt2 and Pt3 with measurement, so the known error doesn't cover it.", "Where the asymmetry is near 1, Vzz's sign and axis say little."]}, "run_times": {"this_property": ["r²SCAN single point with electric field gradients (10 atoms, 2,352 k-points): 1.8 min on 4 vCPUs (Intel Xeon).", "r²SCAN single point with electric field gradients on a coarser k-mesh as a check (10 atoms, 1,152 k-points): 1.8 min on 4 vCPUs (Intel Xeon).", "r²SCAN single point (10 atoms, 576 k-points): 24 s on 4 vCPUs (Intel Xeon).", "Together these used 16 vCPU-minutes."]}}